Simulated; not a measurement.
{"material": "amorphous SiO₂/largely crystalline HfO₂ with an oxide layer of 75% Ta and 25% Li", "family": "dipole layers between amorphous silica and largely crystalline hafnia", "design": {"dopant": "Li", "codopant": "Ta", "share": 75}, "added_cations_1e14_per_cm2": {"Li": 1.81, "Ta": 5.44}, "method": "Learned potentials made this structure. NEP89 quenched the two films, and PET-MAD relaxed them, and then, with every mass set to 25 u, melted the middle of the stack at 5000 K, held it at 3200 K for 4.5 ps, cooled it to 1400 K in 9 ps and then to 100 K, and relaxed it. r²SCAN at 500 eV (PAW, Γ point, dipole correction) then relaxed it for up to 12 steps, towards 0.12 eV/Å. Atoms tagged 0 stayed where the potentials put them, and those tagged 2 moved as one body. The undoped stacks' and crystalline oxides' values were calculated beforehand in the DFT code, with the same PAW files. A threshold shift is the vacuum step of a blank, which is the same stack with a layer of HfO₂, less this stack's.", "check_against_measurements": "This method missed its check: for six elements, differences between mean shifts were 0.32 V off, where 0.25 was allowed and predicting no change gives 0.44. That supports a large change's direction, and not its size. The other quantities are unchecked. No measured shift was compared for Li.", "limits": "There is no silicon channel, gate metal or fixed charge, and the layer was put at the interface by hand. The potentials have no explicit long-range electrostatics. PET-MAD's energies favour large dipoles more than r²SCAN's do, so it probably exaggerates differences between layers. The slab's free faces can set its gap. The melt's height is fixed by an assumed volume for each oxide, which the added thickness mostly repeats.", "note": "This is one small glass. Its step scatters from glass to glass by 0.6 to 1.2 V, depending on the layer, so only the mean of many is a prediction. A state's shares are as the DFT code divides it among the atoms, and another division would give other shares.", "zero_of_the_shifts": "The blank only adds HfO₂ to HfO₂, which should shift nothing, yet its vacuum step lies 0.26 ± 0.05 V from that of the stack with no layer, for an unknown cause. So the zero of these shifts is unsure by about that much, and those from the blank were mostly more negative than the measured ones.", "threshold_shift_of_all_cells_V": {"mean": -0.517, "standard_error": 0.08, "cells": 126, "mean_from_the_stack_with_no_layer": -0.257}, "r2SCAN": {"vacuum_step_hafnia_less_silica_eV": -1.468, "slab_gap_eV": 4.092, "highest_filled_state_shares": {"O": 0.95, "Si": 0.0, "Hf": 0.05, "Ta": 0.0, "Li": 0.0}, "lowest_empty_state_shares": {"O": 0.37, "Si": 0.0, "Hf": 0.12, "Ta": 0.5, "Li": 0.0}, "threshold_shift_V": -0.393, "largest_force_left_eV_per_angstrom": 0.101, "dopants": {"Li": {"effective_coordination_number": 3.76, "oxygen_bond_angstrom": 1.907, "share_of_its_oxygens_on_Si": 0.25, "share_of_its_oxygens_on_Hf": 0.75}, "Ta": {"effective_coordination_number": 5.01, "oxygen_bond_angstrom": 1.934, "share_of_its_oxygens_on_Si": 0.23, "share_of_its_oxygens_on_Hf": 0.62}}, "Si_O_Si_bridges": 43, "oxygens_on_one_Si": 10, "O_O_bonds": 0}, "structure_from_the_learned_potentials": {"cell_angstrom": [10.5, 10.5, 29.0], "elements": "O O O O Si O Si O O O O O Si O O Si Si Si O Si Si O O O Si O Si O O Si O O O Si O O O O O Si Si O O Si O O O O O Si Si O O O O O O Si Si O Si O O O Si Si O O Si O O Si O Hf Hf O O O O O O O O O O O O Hf O O Hf Hf O O O Hf Hf O O Hf O Hf Hf O Hf Hf Hf Hf O O Hf O Hf O O O O O O O O O O Hf O O O O Hf Hf Hf Hf O O O O Hf O Hf O O Hf O O Ta O O O Li O O O Li O O Ta O O O Ta O O O O O Ta Ta Ta", "tags": "010011110010000101000110111100010010000011101100100010111111000110101101212112222211122112221222111211121121112222121111211121222112122222212111111111111111111111111111", "positions_angstrom": [[7.958, 3.794, 7.546], [6.007, 8.437, 9.97], [5.118, 6.359, 5.246], [9.864, 5.05, 5.995], [2.88, 9.708, 9.46], [0.8, 2.844, 9.649], [3.757, 4.87, 10.771], [6.671, 2.026, 11.789], [9.252, 0.925, 7.697], [0.346, 1.408, 5.564], [4.719, 8.273, 12.357], [6.62, 9.999, 7.56], [1.799, 3.466, 8.508], [5.679, 4.941, 7.335], [5.818, 0.955, 5.387], [1.164, 8.353, 11.562], [1.825, 1.175, 6.242], [5.366, 7.46, 11.124], [1.164, 7.209, 6.453], [4.845, 2.131, 5.938], [5.746, 4.946, 5.702], [5.049, 4.075, 11.351], [7.703, 4.44, 11.628], [1.703, 10.051, 6.248], [1.078, 1.374, 10.285], [1.242, 6.938, 12.387], [7.984, 1.088, 11.597], [4.335, 6.385, 10.424], [5.318, 7.782, 7.576], [0.31, 5.913, 7.027], [3.46, 8.271, 5.901], [2.964, 4.948, 12.183], [8.858, 8.914, 8.726], [5.643, 9.071, 8.509], [2.544, 8.859, 10.813], [2.117, 8.838, 8.326], [7.311, 4.863, 5.237], [4.976, 3.59, 5.186], [1.847, 2.175, 7.53], [2.095, 8.552, 6.728], [9.476, 7.522, 9.332], [0.729, 9.432, 12.687], [6.58, 3.377, 9.546], [9.296, 1.217, 6.068], [6.572, 6.733, 11.904], [3.057, 4.106, 9.464], [4.357, 10.012, 8.827], [9.771, 6.56, 8.052], [8.466, 6.604, 10.193], [6.4, 3.652, 8.019], [5.002, 7.804, 5.976], [8.697, 2.614, 5.492], [0.158, 7.965, 10.336], [8.28, 0.032, 5.518], [10.467, 0.266, 9.888], [9.266, 2.026, 11.897], [3.319, 10.117, 13.453], [9.102, 0.013, 9.035], [6.5, 3.486, 11.129], [4.172, 2.793, 13.535], [6.719, 10.214, 5.923], [3.318, 1.574, 5.664], [5.481, 2.404, 7.448], [1.281, 1.611, 11.889], [0.103, 2.397, 12.719], [8.514, 4.124, 6.05], [2.448, 0.737, 9.74], [6.064, 8.851, 5.298], [7.976, 6.032, 11.617], [7.957, 0.53, 10.071], [1.253, 4.799, 7.759], [4.54, 9.083, 13.735], [6.288, 2.397, 21.991], [9.036, 9.187, 19.634], [7.752, 2.394, 23.383], [3.56, 3.922, 15.916], [10.276, 3.969, 20.105], [1.035, 5.897, 21.994], [1.035, 9.402, 21.99], [1.038, 2.4, 22.0], [9.01, 9.41, 21.793], [3.799, 7.651, 23.749], [7.287, 9.936, 19.101], [0.302, 1.776, 14.211], [2.485, 6.512, 16.929], [6.605, 4.142, 23.813], [3.762, 9.411, 21.794], [0.923, 2.001, 19.26], [8.27, 1.769, 14.9], [3.797, 4.149, 23.76], [5.175, 7.645, 22.284], [7.757, 5.894, 23.382], [4.994, 7.692, 20.152], [1.36, 7.65, 23.802], [9.013, 2.398, 21.801], [5.169, 0.647, 22.283], [6.068, 6.092, 19.56], [7.872, 7.213, 19.401], [4.594, 9.543, 17.91], [10.419, 0.65, 22.285], [9.743, 9.049, 17.802], [9.351, 7.828, 16.286], [1.54, 0.022, 14.182], [6.61, 7.645, 23.809], [3.141, 8.396, 16.732], [3.528, 9.555, 19.734], [7.757, 9.399, 23.379], [4.195, 2.488, 19.686], [10.033, 0.628, 20.084], [1.318, 1.238, 17.52], [2.507, 5.897, 23.379], [6.284, 9.396, 21.994], [2.506, 2.398, 23.388], [9.045, 4.149, 23.756], [2.546, 3.233, 18.856], [1.353, 0.647, 23.812], [2.463, 0.819, 19.933], [5.531, 5.912, 17.715], [7.672, 3.98, 16.43], [5.119, 4.221, 20.163], [9.044, 0.646, 23.758], [9.454, 2.467, 18.088], [0.268, 4.007, 12.595], [9.452, 5.905, 19.565], [6.602, 0.647, 23.808], [7.646, 6.988, 16.006], [3.795, 0.65, 23.756], [1.356, 4.151, 23.814], [10.422, 7.65, 22.281], [8.354, 2.786, 19.696], [6.465, 5.46, 16.058], [10.421, 4.147, 22.288], [7.768, 4.661, 19.568], [9.012, 5.9, 21.797], [9.049, 7.651, 23.75], [3.764, 5.895, 21.797], [2.506, 9.402, 23.378], [3.762, 2.402, 21.802], [5.169, 4.144, 22.288], [4.999, 0.567, 20.109], [6.286, 5.893, 21.997], [9.342, 3.031, 16.06], [10.301, 7.63, 20.195], [4.38, 1.773, 17.728], [2.783, 2.442, 16.788], [6.773, 0.259, 16.466], [7.966, 10.451, 12.73], [1.014, 3.634, 16.73], [4.347, 1.131, 14.102], [8.922, 9.39, 15.103], [9.945, 4.65, 15.045], [2.815, 1.311, 15.349], [0.922, 9.9, 17.568], [10.166, 6.093, 17.599], [5.374, 5.302, 14.391], [1.077, 5.484, 16.3], [1.921, 5.212, 14.508], [4.261, 8.196, 15.058], [0.239, 6.961, 15.116], [6.039, 0.4, 18.141], [1.66, 9.345, 15.801], [9.066, 6.312, 12.781], [6.656, 2.088, 18.936], [5.762, 10.117, 14.106], [2.213, 8.797, 18.515], [0.257, 5.702, 13.427], [3.76, 4.445, 13.944], [7.596, 0.073, 14.622]]}, "structure_after_r2SCAN": {"cell_angstrom": [10.5, 10.5, 29.0], "elements": "O O O O Si O Si O O O O O Si O O Si Si Si O Si Si O O O Si O Si O O Si O O O Si O O O O O Si Si O O Si O O O O O Si Si O O O O O O Si Si O Si O O O Si Si O O Si O O Si O Hf Hf O O O O O O O O O O O O Hf O O Hf Hf O O O Hf Hf O O Hf O Hf Hf O Hf Hf Hf Hf O O Hf O Hf O O O O O O O O O O Hf O O O O Hf Hf Hf Hf O O O O Hf O Hf O O Hf O O Ta O O O Li O O O Li O O Ta O O O Ta O O O O O Ta Ta Ta", "tags": "010011110010000101000110111100010010000011101100100010111111000110101101212112222211122112221222111211121121112222121111211121222112122222212111111111111111111111111111", "positions_angstrom": [[7.958, 3.794, 7.546], [5.976, 8.429, 9.969], [5.118, 6.359, 5.246], [9.864, 5.05, 5.995], [2.868, 9.71, 9.463], [0.807, 2.845, 9.658], [3.697, 4.866, 10.713], [6.53, 2.013, 11.72], [9.252, 0.925, 7.697], [0.346, 1.408, 5.564], [4.565, 8.212, 12.278], [6.62, 9.999, 7.56], [1.799, 3.466, 8.508], [5.679, 4.941, 7.335], [5.818, 0.955, 5.387], [1.079, 8.326, 11.5], [1.825, 1.175, 6.242], [5.285, 7.435, 11.075], [1.164, 7.209, 6.453], [4.845, 2.131, 5.938], [5.746, 4.946, 5.702], [4.97, 4.11, 11.385], [7.622, 4.439, 11.657], [1.703, 10.051, 6.248], [1.042, 1.364, 10.29], [1.201, 6.944, 12.366], [7.819, 1.047, 11.511], [4.275, 6.367, 10.344], [5.318, 7.782, 7.576], [0.31, 5.913, 7.027], [3.46, 8.271, 5.901], [2.784, 4.915, 12.042], [8.858, 8.914, 8.726], [5.643, 9.071, 8.509], [2.468, 8.853, 10.792], [2.117, 8.838, 8.326], [7.311, 4.863, 5.237], [4.976, 3.59, 5.186], [1.847, 2.175, 7.53], [2.095, 8.552, 6.728], [9.408, 7.494, 9.31], [0.494, 9.408, 12.543], [6.525, 3.456, 9.555], [9.296, 1.217, 6.068], [6.473, 6.716, 11.881], [3.087, 4.066, 9.398], [4.357, 10.012, 8.827], [9.771, 6.56, 8.052], [8.341, 6.584, 10.115], [6.4, 3.652, 8.019], [5.002, 7.804, 5.976], [8.697, 2.614, 5.492], [0.119, 7.868, 10.282], [8.28, 0.032, 5.518], [10.427, 0.268, 9.88], [9.105, 1.975, 11.808], [3.033, 9.982, 13.368], [9.071, 0.01, 9.021], [6.414, 3.505, 11.135], [3.855, 2.682, 13.352], [6.719, 10.214, 5.923], [3.318, 1.574, 5.664], [5.481, 2.404, 7.448], [1.135, 1.579, 11.915], [-0.094, 2.385, 12.652], [8.514, 4.124, 6.05], [2.429, 0.735, 9.776], [6.064, 8.851, 5.298], [7.876, 6.035, 11.559], [7.862, 0.52, 9.979], [1.253, 4.799, 7.759], [4.284, 8.992, 13.647], [5.868, 2.229, 21.801], [8.659, 9.034, 19.451], [7.333, 2.226, 23.193], [3.315, 3.773, 15.77], [9.884, 3.811, 19.914], [0.615, 5.729, 21.804], [0.616, 9.233, 21.8], [0.618, 2.232, 21.81], [8.591, 9.242, 21.603], [3.379, 7.483, 23.56], [6.897, 9.75, 18.951], [-0.014, 1.777, 14.162], [2.2, 6.372, 16.812], [6.186, 3.974, 23.623], [3.342, 9.243, 21.604], [0.56, 1.841, 19.052], [7.912, 1.707, 14.733], [3.378, 3.981, 23.57], [4.755, 7.477, 22.094], [7.338, 5.726, 23.192], [4.589, 7.521, 19.961], [0.941, 7.482, 23.613], [8.594, 2.23, 21.611], [4.749, 0.479, 22.093], [5.688, 5.92, 19.38], [7.483, 7.051, 19.222], [4.242, 9.389, 17.72], [10.0, 0.482, 22.095], [9.4, 8.923, 17.637], [9.075, 7.748, 16.085], [1.251, -0.038, 14.071], [6.191, 7.477, 23.619], [2.819, 8.256, 16.571], [3.169, 9.377, 19.547], [7.338, 9.231, 23.19], [3.819, 2.317, 19.514], [9.628, 0.493, 19.888], [0.972, 1.102, 17.308], [2.088, 5.729, 23.19], [5.865, 9.228, 21.804], [2.086, 2.23, 23.198], [8.625, 3.981, 23.567], [2.184, 3.078, 18.687], [0.934, 0.479, 23.622], [2.081, 0.652, 19.732], [5.224, 5.791, 17.519], [7.458, 3.958, 16.233], [4.728, 4.056, 19.97], [8.625, 0.478, 23.568], [9.105, 2.328, 17.86], [0.091, 3.982, 12.46], [9.052, 5.751, 19.374], [6.182, 0.479, 23.619], [7.345, 6.97, 15.805], [3.376, 0.482, 23.566], [0.937, 3.983, 23.624], [10.003, 7.482, 22.091], [8.004, 2.618, 19.478], [6.214, 5.402, 15.886], [10.002, 3.978, 22.099], [7.385, 4.486, 19.371], [8.592, 5.732, 21.607], [8.63, 7.483, 23.56], [3.345, 5.727, 21.607], [2.087, 9.234, 23.188], [3.343, 2.234, 21.612], [4.75, 3.975, 22.098], [4.618, 0.398, 19.931], [5.866, 5.725, 21.808], [9.086, 2.935, 15.845], [9.901, 7.466, 20.014], [4.023, 1.605, 17.563], [2.468, 2.33, 16.624], [6.505, 0.12, 16.336], [7.727, 10.374, 12.595], [0.718, 3.514, 16.575], [4.068, 1.026, 13.917], [8.714, 9.351, 14.946], [9.731, 4.578, 14.873], [2.522, 1.23, 15.163], [0.586, 9.766, 17.376], [9.83, 5.984, 17.428], [5.152, 5.177, 14.229], [0.768, 5.374, 16.19], [1.719, 5.119, 14.412], [4.004, 8.068, 14.94], [0.025, 6.874, 14.99], [5.691, 0.24, 17.972], [1.354, 9.226, 15.634], [8.981, 6.388, 12.677], [6.291, 1.93, 18.758], [5.482, 10.06, 13.997], [1.85, 8.655, 18.327], [0.139, 5.681, 13.296], [3.526, 4.34, 13.81], [7.327, -0.014, 14.483]]}, "run_times": ["melt and quench of 2 cells with the learned potential PET-MAD, 64 runs (168 atoms): 2,199 to 11,601 s each on 4 vCPUs (AMD EPYC, Intel Xeon).", "r²SCAN relaxation, 127 runs (168 atoms): 124 to 690 s each on 16 vCPUs (AMD EPYC, Intel Xeon).", "HSE06 single point, 4 runs (168 atoms): 436 to 1,161 s each on 16 vCPUs (AMD EPYC, Intel Xeon)."]}